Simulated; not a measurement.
{"formula": "KLiMgBr4", "space_group": "P2_1/m", "property": "relaxed structure and formation energy", "method": {"name": "r²SCAN+rVV10", "program": "dft"}, "notes": ["The hull is built from a list of measured and predicted phases of these elements, in the same method. Most of those were relaxed by a learned potential and then loosely by DFT, which in a few left the potential's cell as it was.", "A label such as Br1 counts that element's sites, in the structure's order.", "The formation energy is relative to bcc K, bcc Li, hcp Mg and solid Br₂.", "Our list of phases has no other structure of this formula, so none was compared.", "The gap of a halide in r²SCAN+rVV10 is typically 25 to 35% too narrow, by our tests."], "values": {"formation_energy_eV_per_atom": -1.731, "energy_above_hull_meV_per_atom": 78, "cohesive_energy_eV_per_atom": 3.2, "band_gap_eV": 4.63, "gap_is_direct": false, "least_direct_gap_eV": 4.65, "density_g_per_cm3": 3.14, "volume_Å3_per_atom": 29.43, "magnetic_order": "none", "dimensions_of_bonding": 3, "is_polar": false, "nearest_neighbours_Å": {"Mg–Br": 2.48, "Li–Br": 2.52, "K–Br": 3.26}, "neighbours": {"K": "9 Br (6 at 3.26 to 3.44 and 3 at 3.89 to 3.90 Å) and 1 Li at 3.68 Å", "Li": "4 Br (1 at 2.52, 1 at 2.56 and 2 at 2.57 Å) [LiBr₄, with angles of 92, 99, 105 and 127°]", "Mg": "4 Br (1 at 2.48, 2 at 2.51 and 1 at 2.53 Å) [MgBr₄, with angles of 95, 101, 103 and 126°]", "Br1": "1 Mg at 2.48 Å, 1 Li at 2.52 Å and 1 K at 3.26 Å", "Br2": "1 Mg at 2.53 Å, 1 Li at 2.56 Å and 4 K (1 at 3.33, 1 at 3.89 and 2 at 3.90 Å)", "Br3": "1 Mg at 2.51 Å, 1 Li at 2.57 Å and 2 K at 3.34 and 3.44 Å"}, "shortest_distances_of_other_pairs_Å": {"Li–Mg": 3.26, "K–Mg": 3.98}, "lowest_mixture_of_other_formulas": [{"formula": "KMgBr3", "space_group": "Pnma", "share_of_atoms": 0.714, "formation_energy_eV_per_atom": -1.839, "structure_is_from": "Alexandria"}, {"formula": "LiBr", "space_group": "Fm-3m", "share_of_atoms": 0.286, "formation_energy_eV_per_atom": -1.736, "structure_is_from": "the Materials Project"}], "energy_above_that_mixture_meV_per_atom": 78}, "structure": {"cell": {"a": 6.566, "b": 7.486, "c": 8.577, "beta": 102.19}, "sites": [["K", "2e", 0.2121, 0.25, 0.0697], ["Li", "2e", 0.2995, 0.25, 0.6593], ["Mg", "2e", 0.7958, 0.25, 0.6587], ["Br", "2e", 0.4895, 0.25, 0.4328], ["Br", "2e", 0.6164, 0.25, 0.8923], ["Br", "4f", 0.0585, 0.0037, 0.7258]], "relaxed_in": "r²SCAN+rVV10", "before_relaxation": {"source": "a calculated one from the Alexandria database", "space_group": "P2_1/m", "cell": {"a": 6.698, "b": 8.159, "c": 8.882, "beta": 101.93}, "sites": [["K", "2e", 0.207, 0.25, 0.0865], ["Li", "2e", 0.2873, 0.25, 0.6767], ["Mg", "2e", 0.7846, 0.25, 0.6824], ["Br", "2e", 0.4862, 0.25, 0.4591], ["Br", "2e", 0.5986, 0.25, 0.9028], ["Br", "4f", 0.0427, 0.0211, 0.7333]]}}, "notes_on_the_results": {"notes": ["DFT reaches this structure both by itself and after a learned potential has taken the relaxation's first steps. No distortion of lower symmetry was looked for, except any that an order of spins or orbitals brings, so the crystal may be unstable against one.", "Through its 4 Br, Li shares edges with 2 Mg. Through its 4 Br, Mg shares edges with 2 Li. That count leaves out K.", "No moments survive from a start with parallel spins.", "The band gap is indirect, from the zone-boundary point k = (0, 0, 0.5) to Γ. The least direct gap lies at Γ. Here k is in the reciprocal axes of the conventional cell."], "on_the_method": {"known_error": "On compounds with a large volume per atom in our tests, it missed measured formation enthalpies by 0.06 eV per atom and volumes by 1.7% on average. Its competing phases and elements may have used any of our builds. Put on one zero, their energies agreed within 0.13 meV per atom in nine of ten, but about one magnetic run in fifty ended in another state."}}, "run_times": {"relaxation_and_ground_state": ["The learned potential PET-MAD, first guess at the structure, which DFT may not use (14 atoms): 10 s on 4 vCPUs (AMD EPYC).", "r²SCAN+rVV10 single point, 2 runs (14 atoms, 24 k-points, spin-polarised): 29 to 35 s each on 4 vCPUs (Intel Xeon).", "r²SCAN+rVV10 single point (14 atoms, 90 k-points): 4 s on 16 vCPUs (AMD EPYC).", "r²SCAN+rVV10 relaxation, 3 runs (14 atoms): from 4 s (18 k-points, 2 steps) to 12 s (24 k-points, 5 steps) on 16 vCPUs (Intel Xeon), summing to 26 s.", "r²SCAN+rVV10 single point with band energies, 2 runs (14 atoms, 24 k-points): 3 s (bands at 21 k-points) and 5 s (bands at 85 k-points) on 16 vCPUs (AMD EPYC).", "Together these used 15 vCPU-minutes."]}}